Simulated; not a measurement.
{"formula": "ScNbSnC", "space_group": "P6_3mc", "property": "band gap", "method": {"name": "HSE06, without phonons or spin–orbit coupling", "program": "dft", "known_error": "In our tests HSE06 closed several narrow gaps, of up to 0.3 eV, and an optical one of 0.75 eV. A zero can also be false where the real crystal has a lower symmetry."}, "structure": {"cell": {"a": 3.26, "c": 14.464}, "sites": [["Sc", "2b", "1/3", "2/3", 0], ["Nb", "2b", "1/3", "2/3", 0.3326], ["Sn", "2b", "1/3", "2/3", 0.6715], ["C", "2a", 0, 0, 0.4131]], "relaxed_in": "r²SCAN", "starting_structure": "a calculated one from the Open Quantum Materials Database"}, "values": {"band_gap_eV": 0.0, "band_gap_with_spin_orbit_eV": null}, "ground_state": {"method": "r²SCAN", "program": "dft", "energy_above_hull_meV_per_atom": 17, "band_gap_eV": 0.0, "band_gap_with_spin_orbit_eV": 0.0, "magnetic_order": "none"}, "notes_on_the_results": {"notes": ["HSE06 with spin–orbit coupling wasn't run, since so plain a metal would have no gap with it either."]}, "run_times": {"this_property": ["HSE06 single point with band energies (8 atoms, 128 k-points, bands at 5 k-points): 26 s on 16 vCPUs (AMD EPYC)."]}}